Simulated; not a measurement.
{"material": "β-Al₀.₅Ga₁.₅O₃/β-Al₀.₇₅In₀.₅Ga₀.₇₅O₃ on β-Ga₂O₃(−201)", "family": "junctions of β-Ga₂O₃'s alloys", "design": {"substrate": "beta-Ga2O3", "face": "-201", "first": "beta-Al0.5Ga1.5O3", "second": "beta-Al0.75In0.5Ga0.75O3"}, "junction": "β-Al₀.₅Ga₁.₅O₃/β-Al₀.₇₅In₀.₅Ga₀.₇₅O₃ on β-Ga₂O₃(−201)", "structure": "β-gallia", "substrate": "β-Ga₂O₃", "face": "(−201)", "method": {"program": "dft", "version": "0.2.0 for most permittivities and relaxations of superlattices", "settings": "PAW at 520 eV. Each layer is relaxed in r²SCAN as a strained bulk crystal. Its band edges are those of a dielectric-dependent hybrid, which is PBE0 with its share of exact exchange set once to the inverse of the layer's electronic permittivity in r²SCAN. r²SCAN adds the shifts from a finer k-mesh and from spin–orbit coupling. The potentials at the atoms of an r²SCAN superlattice line up the two layers, whose middles are held while the interfaces relax, and the barriers are the mean of its two interfaces'."}, "check_against_measurements": {"summary": "The barrier for electrons was compared with 10 measured junctions of β-(Al,Ga)₂O₃ on β-Ga₂O₃ (Bhuiyan et al., 2020, 2021 and 2023; Wakabayashi et al., 2018), each a valence offset from photoemission plus measured gaps, with up to 52% Al, which was rounded to eighths. Its mean error was 0.07 eV in a value and 0.12 eV in a change between two junctions, but nine of the ten come from one laboratory and are uncertain by 0.15 to 0.2 eV, and four are on (100), which isn't offered here since its calculated value depends by up to 0.2 eV on where the alloy's cell is cut. The barrier for holes, on which the type of alignment rests, failed its check, and the face's effect, alloys with In or more Al, other substrates and the gaps are unchecked.", "properties": {"barrier for electrons": {"bar": "met", "least_change_taken_as_resolved": "0.2 eV"}}, "failed": {"barrier for holes": "an error in a change of 0.133 eV, against a bar of 0.06 and 0.125 for predicting no change"}}, "warnings": "An alloy is one small ordered cell, the interfaces are undoped, and the atoms don't vibrate. Whether a layer could be grown, or would relax its strain, separate or take another structure, is untested.", "definitions": "The barrier for electrons is the second layer's conduction edge less the first's, and that for holes is the first's valence edge less the second's. Of the four methods, the last is the result, and the only one that the check against measurements speaks of. The substrate only sets the lattice in the plane. Strain is positive under tension, against a lattice that in an alloy is interpolated linearly between calculated ones.", "barriers_from_the_first_layer_into_the_second_eV": {"r²SCAN": {"electrons": -0.077, "holes": -0.344}, "HSE06": {"electrons": -0.128, "holes": -0.335}, "dielectric-dependent hybrid": {"electrons": -0.129, "holes": -0.312}, "that hybrid with spin–orbit coupling": {"electrons": -0.129, "holes": -0.311}}, "calculated_alignment": "straddling (type I)", "layers": [{"material": "β-Al₀.₅Ga₁.₅O₃", "is_an_ordered_model_of_an_alloy": true, "strains_along_the_cell_vectors_in_the_plane_percent": [0.95, 1.06], "principal_strains_in_the_plane_percent": [0.95, 1.06], "strain_along_the_growth_percent": -0.75, "mean_bonds_A": {"Al–O": 1.952, "Ga–O": 2.0, "Ga–O in tetrahedra": 1.849}, "electronic_permittivity_r2scan": 3.57, "share_of_exact_exchange": 0.28, "orbitals_of_the_edges_r2scan": {"valence": {"O 2p": 0.984, "Ga 3d": 0.01}, "conduction": {"O 2s": 0.305, "O 2p": 0.045, "Al 3s": 0.078, "Ga 4s": 0.562, "Ga 4p": 0.009}}, "gap_eV": {"r²SCAN": 3.244, "HSE06": 4.371, "dielectric-dependent hybrid": 5.409, "that hybrid with spin–orbit coupling": 5.409}, "structure_before_relaxing_A": {"symbols": ["O", "O", "O", "O", "O", "O", "O", "O", "O", "O", "O", "O", "Al", "Ga", "Al", "Ga", "Ga", "Ga", "Ga", "Ga"], "cell": [[14.736743, 0.0, 0.0], [0.0, 3.039, 0.0], [3.377972, 0.0, 4.624077]], "positions": [[3.282477, 0.0, 1.003425], [10.650848, 1.5195, 1.003425], [13.048335, 0.0, 1.017297], [5.679963, 1.5195, 1.017297], [8.204587, 0.0, 1.22538], [15.572959, 1.5195, 1.22538], [9.910128, 0.0, 3.398696], [2.541756, 1.5195, 3.398696], [5.066381, 0.0, 3.60678], [12.434753, 1.5195, 3.60678], [14.832239, 0.0, 3.620652], [7.463867, 1.5195, 3.620652], [5.030761, 0.0, 0.027744], [12.399132, 1.5195, 0.027744], [13.083955, 0.0, 4.596332], [5.715583, 1.5195, 4.596332], [14.710956, 0.0, 1.78027], [7.342584, 1.5195, 1.78027], [3.40376, 0.0, 2.843807], [10.772131, 1.5195, 2.843807]]}, "structure_after_relaxing_A": {"symbols": ["O", "O", "O", "O", "O", "O", "O", "O", "O", "O", "O", "O", "Al", "Ga", "Al", "Ga", "Ga", "Ga", "Ga", "Ga"], "cell": [[14.736743, 0.0, 0.0], [0.0, 3.039, 0.0], [3.438344, 0.0, 4.616815]], "positions": [[3.378862, -0.0, 0.982559], [10.616387, 1.5195, 1.002012], [13.048662, 0.0, 1.018522], [5.714154, 1.5195, 0.951101], [8.254055, -0.0, 1.183468], [15.601822, 1.5195, 1.215454], [9.921033, 0.0, 3.433347], [2.573265, 1.5195, 3.401361], [5.126425, -0.0, 3.598293], [12.460933, 1.5195, 3.665714], [14.796225, 0.0, 3.634257], [7.5587, 1.5195, 3.614803], [5.054068, 0.0, 0.006472], [12.36268, 1.5195, 0.022532], [13.121019, -0.0, 4.610343], [5.812408, 1.5195, 4.594283], [14.721225, 0.0, 1.770674], [7.374949, 1.5195, 1.746745], [3.453862, -0.0, 2.846142], [10.800138, 1.5195, 2.87007]]}}, {"material": "β-Al₀.₇₅In₀.₅Ga₀.₇₅O₃", "is_an_ordered_model_of_an_alloy": true, "strains_along_the_cell_vectors_in_the_plane_percent": [-2.07, -1.46], "principal_strains_in_the_plane_percent": [-2.07, -1.46], "strain_along_the_growth_percent": 1.88, "mean_bonds_A": {"In–O": 2.128, "Al–O": 1.963, "Al–O in tetrahedra": 1.797, "Ga–O in tetrahedra": 1.835}, "electronic_permittivity_r2scan": 3.53, "share_of_exact_exchange": 0.283, "orbitals_of_the_edges_r2scan": {"valence": {"O 2p": 0.971, "Al 3p": 0.011}, "conduction": {"O 2s": 0.271, "O 2p": 0.115, "In 5s": 0.23, "In 5p": 0.02, "Al 3s": 0.089, "Al 3p": 0.005, "Ga 4s": 0.263, "Ga 4p": 0.007}}, "gap_eV": {"r²SCAN": 2.822, "HSE06": 3.907, "dielectric-dependent hybrid": 4.968, "that hybrid with spin–orbit coupling": 4.969}, "structure_before_relaxing_A": {"symbols": ["O", "O", "O", "O", "O", "O", "O", "O", "O", "O", "O", "O", "In", "Al", "In", "Al", "Al", "Ga", "Ga", "Ga"], "cell": [[14.736743, 0.0, 0.0], [0.0, 3.039, 0.0], [3.493066, 0.0, 4.76209]], "positions": [[3.307452, 0.0, 1.033373], [10.675824, 1.5195, 1.033373], [13.073655, 0.0, 1.04766], [5.705284, 1.5195, 1.04766], [8.235087, 0.0, 1.261954], [15.603459, 1.5195, 1.261954], [9.994722, 0.0, 3.500136], [2.626351, 1.5195, 3.500136], [5.156154, 0.0, 3.71443], [12.524526, 1.5195, 3.71443], [14.922358, 0.0, 3.728716], [7.553986, 1.5195, 3.728716], [5.031451, 0.0, 0.028573], [12.399823, 1.5195, 0.028573], [13.198358, 0.0, 4.733517], [5.829987, 1.5195, 4.733517], [14.755267, 0.0, 1.833405], [7.386895, 1.5195, 1.833405], [3.474543, 0.0, 2.928685], [10.842914, 1.5195, 2.928685]]}, "structure_after_relaxing_A": {"symbols": ["O", "O", "O", "O", "O", "O", "O", "O", "O", "O", "O", "O", "In", "Al", "In", "Al", "Al", "Ga", "Ga", "Ga"], "cell": [[14.736743, 0.0, 0.0], [0.0, 3.039, 0.0], [3.438924, 0.0, 4.799761]], "positions": [[3.089335, 0.0, 1.100746], [10.900705, 1.5195, 0.989196], [13.217814, 0.0, 0.923237], [5.623313, 1.5195, 1.286931], [8.135733, 0.0, 1.349342], [15.516596, 1.5195, 1.304509], [10.026063, 0.0, 3.420957], [2.610803, 1.5195, 3.532904], [5.0115, -0.0, 3.914418], [12.531622, 1.5195, 3.52075], [15.066749, -0.0, 3.648395], [7.290497, 1.5195, 3.801365], [4.980362, 0.0, 0.026144], [12.569222, 1.5195, -0.038814], [13.206, 0.0, 4.752281], [5.606332, 1.5195, 4.8824], [14.766999, -0.0, 1.838997], [7.291185, 1.5195, 1.963509], [3.436348, -0.0, 2.952761], [10.879495, 1.5195, 2.827583]]}}], "superlattice": {"thicknesses_A": {"β-Al₀.₅Ga₁.₅O₃": 13.9, "β-Al₀.₇₅In₀.₅Ga₀.₇₅O₃": 14.4}, "atoms_held": [1, 4, 7, 10, 13, 16, 19, 22, 25, 28, 31, 34, 37, 40, 43, 46, 49, 52, 55, 58, 61, 64, 67, 70, 73, 76, 79, 82, 85, 88, 91, 94, 97, 100, 103, 106, 109, 112, 115, 118], "structure_before_relaxing_A": {"symbols": ["O", "O", "O", "O", "O", "O", "O", "O", "O", "O", "O", "O", "O", "O", "O", "O", "O", "O", "O", "O", "O", "O", "O", "O", "O", "O", "O", "O", "O", "O", "O", "O", "O", "O", "O", "O", "Al", "Al", "Al", "Ga", "Ga", "Ga", "Al", "Al", "Al", "Ga", "Ga", "Ga", "Ga", "Ga", "Ga", "Ga", "Ga", "Ga", "Ga", "Ga", "Ga", "Ga", "Ga", "Ga", "O", "O", "O", "O", "O", "O", "O", "O", "O", "O", "O", "O", "O", "O", "O", "O", "O", "O", "O", "O", "O", "O", "O", "O", "O", "O", "O", "O", "O", "O", "O", "O", "O", "O", "O", "O", "In", "In", "In", "Al", "Al", "Al", "In", "In", "In", "Al", "Al", "Al", "Al", "Al", "Al", "Ga", "Ga", "Ga", "Ga", "Ga", "Ga", "Ga", "Ga", "Ga"], "cell": [[14.736743, 0.0, 0.0], [0.0, 3.039, 0.0], [5.895061, 0.0, 28.249728]], "positions": [[3.378862, 0.0, 0.982559], [6.817206, 0.0, 5.599374], [10.25555, 0.0, 10.216189], [10.616387, 1.5195, 1.002012], [14.054731, 1.5195, 5.618827], [2.756332, 1.5195, 10.235642], [13.048662, 0.0, 1.018522], [1.750263, 0.0, 5.635337], [5.188607, 0.0, 10.252152], [5.714154, 1.5195, 0.951101], [9.152498, 1.5195, 5.567916], [12.590842, 1.5195, 10.184731], [8.254055, 0.0, 1.183468], [11.692399, 0.0, 5.800283], [15.130743, 0.0, 10.417098], [0.865079, 1.5195, 1.215454], [4.303423, 1.5195, 5.832269], [7.741767, 1.5195, 10.449084], [9.921033, 0.0, 3.433347], [13.359377, 0.0, 8.050162], [16.797721, 0.0, 12.666977], [2.573265, 1.5195, 3.401361], [6.011609, 1.5195, 8.018176], [9.449953, 1.5195, 12.634991], [5.126425, 0.0, 3.598293], [8.564769, 0.0, 8.215108], [12.003113, 0.0, 12.831923], [12.460933, 1.5195, 3.665714], [15.899277, 1.5195, 8.282529], [4.600878, 1.5195, 12.899344], [14.796225, 0.0, 3.634257], [3.497826, 0.0, 8.251072], [6.93617, 0.0, 12.867887], [7.5587, 1.5195, 3.614803], [10.997044, 1.5195, 8.231618], [14.435388, 1.5195, 12.848433], [5.054068, 0.0, 0.006472], [8.492412, 0.0, 4.623287], [11.930756, 0.0, 9.240102], [12.36268, 1.5195, 0.022532], [1.064281, 1.5195, 4.639347], [4.502625, 1.5195, 9.256162], [13.121019, 0.0, 4.610343], [16.559363, 0.0, 9.227158], [5.260964, 0.0, 13.843973], [5.812408, 1.5195, 4.594283], [9.250752, 1.5195, 9.211098], [12.689096, 1.5195, 13.827913], [14.721225, 0.0, 1.770674], [3.422826, 0.0, 6.387489], [6.86117, 0.0, 11.004304], [7.374949, 1.5195, 1.746745], [10.813293, 1.5195, 6.36356], [14.251637, 1.5195, 10.980375], [3.453862, 0.0, 2.846142], [6.892206, 0.0, 7.462957], [10.33055, 0.0, 12.079772], [10.800138, 1.5195, 2.87007], [14.238482, 1.5195, 7.486885], [2.940083, 1.5195, 12.1037], [13.404367, 0.0, 14.951191], [16.843291, 0.0, 19.750952], [5.545472, 0.0, 24.550713], [6.478994, 1.5195, 14.839641], [9.917918, 1.5195, 19.639402], [13.356842, 1.5195, 24.439163], [8.796103, 0.0, 14.773682], [12.235027, 0.0, 19.573443], [15.673951, 0.0, 24.373204], [15.938345, 1.5195, 15.137376], [4.640526, 1.5195, 19.937137], [8.07945, 1.5195, 24.736898], [3.714022, 0.0, 15.199787], [7.152946, 0.0, 19.999548], [10.59187, 0.0, 24.799309], [11.094885, 1.5195, 15.154954], [14.533809, 1.5195, 19.954715], [17.972733, 1.5195, 24.754476], [5.604352, 0.0, 17.271402], [9.043276, 0.0, 22.071163], [12.4822, 0.0, 26.870924], [12.925835, 1.5195, 17.383349], [16.364759, 1.5195, 22.18311], [19.803683, 1.5195, 26.982871], [15.326532, 0.0, 17.764863], [18.765456, 0.0, 22.564624], [7.467637, 0.0, 27.364385], [8.109911, 1.5195, 17.371195], [11.548835, 1.5195, 22.170956], [14.987759, 1.5195, 26.970717], [10.645038, 0.0, 17.49884], [14.083962, 0.0, 22.298601], [17.522886, 0.0, 27.098362], [17.605529, 1.5195, 17.65181], [6.30771, 1.5195, 22.451571], [9.746634, 1.5195, 27.251332], [15.295394, 0.0, 13.876589], [3.997575, 0.0, 18.67635], [7.436499, 0.0, 23.476111], [8.147511, 1.5195, 13.811631], [11.586435, 1.5195, 18.611392], [15.025359, 1.5195, 23.411153], [8.784289, 0.0, 18.602726], [12.223213, 0.0, 23.402487], [15.662137, 0.0, 28.202248], [15.921364, 1.5195, 18.732845], [19.360288, 1.5195, 23.532606], [2.167408, 1.5195, 0.082639], [10.345288, 0.0, 15.689442], [13.784212, 0.0, 20.489203], [17.223136, 0.0, 25.288964], [17.606217, 1.5195, 15.813954], [6.308398, 1.5195, 20.613715], [9.747322, 1.5195, 25.413476], [13.75138, 0.0, 16.803206], [17.190304, 0.0, 21.602967], [5.892485, 0.0, 26.402728], [6.457784, 1.5195, 16.678028], [9.896708, 1.5195, 21.477789], [13.335632, 1.5195, 26.27755]]}, "structure_after_relaxing_A": {"symbols": ["O", "O", "O", "O", "O", "O", "O", "O", "O", "O", "O", "O", "O", "O", "O", "O", "O", "O", "O", "O", "O", "O", "O", "O", "O", "O", "O", "O", "O", "O", "O", "O", "O", "O", "O", "O", "Al", "Al", "Al", "Ga", "Ga", "Ga", "Al", "Al", "Al", "Ga", "Ga", "Ga", "Ga", "Ga", "Ga", "Ga", "Ga", "Ga", "Ga", "Ga", "Ga", "Ga", "Ga", "Ga", "O", "O", "O", "O", "O", "O", "O", "O", "O", "O", "O", "O", "O", "O", "O", "O", "O", "O", "O", "O", "O", "O", "O", "O", "O", "O", "O", "O", "O", "O", "O", "O", "O", "O", "O", "O", "In", "In", "In", "Al", "Al", "Al", "In", "In", "In", "Al", "Al", "Al", "Al", "Al", "Al", "Ga", "Ga", "Ga", "Ga", "Ga", "Ga", "Ga", "Ga", "Ga"], "cell": [[14.736743, 0.0, 0.0], [0.0, 3.039, 0.0], [5.895061, 0.0, 28.249728]], "positions": [[3.293762, 0.0, 0.95284], [6.817206, 0.0, 5.599374], [10.243241, 0.0, 10.227775], [10.795802, 1.5195, 1.018987], [14.054731, 1.5195, 5.618827], [2.778823, 1.5195, 10.202762], [13.136797, 0.0, 0.919313], [1.750263, 0.0, 5.635337], [5.189477, 0.0, 10.289821], [5.603295, 1.5195, 0.915136], [9.152498, 1.5195, 5.567916], [12.572556, 1.5195, 10.16758], [8.033847, 0.0, 1.24136], [11.692399, 0.0, 5.800283], [15.142482, 0.0, 10.444257], [0.934885, 1.5195, 1.201505], [4.303423, 1.5195, 5.832269], [7.724528, 1.5195, 10.438421], [9.912288, 0.0, 3.400372], [13.359377, 0.0, 8.050162], [17.039182, 0.0, 12.607746], [2.592134, 1.5195, 3.416924], [6.011609, 1.5195, 8.018176], [9.37941, 1.5195, 12.646045], [5.133824, 0.0, 3.568711], [8.564769, 0.0, 8.215108], [11.885987, 0.0, 12.929389], [12.476435, 1.5195, 3.678412], [15.899277, 1.5195, 8.282529], [4.739585, 1.5195, 12.935049], [14.80622, 0.0, 3.616099], [3.497826, 0.0, 8.251072], [7.052032, 0.0, 12.921423], [7.541757, 1.5195, 3.649511], [10.997044, 1.5195, 8.231618], [14.245695, 1.5195, 12.81057], [4.960027, 0.0, -0.019847], [8.492412, 0.0, 4.623287], [11.914088, 0.0, 9.236466], [12.487094, 1.5195, -0.11205], [1.064281, 1.5195, 4.639347], [4.518307, 1.5195, 9.247982], [13.13626, 0.0, 4.610244], [16.559363, 0.0, 9.227158], [5.383994, 0.0, 13.872885], [5.802376, 1.5195, 4.608303], [9.250752, 1.5195, 9.211098], [12.524196, 1.5195, 13.953537], [14.771638, 0.0, 1.732817], [3.422826, 0.0, 6.387489], [6.880544, 0.0, 11.060562], [7.197832, 1.5195, 1.816139], [10.813293, 1.5195, 6.36356], [14.221687, 1.5195, 10.953711], [3.443548, 0.0, 2.813689], [6.892206, 0.0, 7.462957], [10.2606, 0.0, 12.105104], [10.830489, 1.5195, 2.883238], [14.238482, 1.5195, 7.486885], [3.142612, 1.5195, 12.034284], [13.485546, 0.0, 14.982396], [16.843291, 0.0, 19.750952], [5.54818, 0.0, 24.537653], [6.328109, 1.5195, 14.842793], [9.917918, 1.5195, 19.639402], [13.310477, 1.5195, 24.494089], [8.723891, 0.0, 14.856085], [12.235027, 0.0, 19.573443], [15.656761, 0.0, 24.350174], [16.095695, 1.5195, 15.104314], [4.640526, 1.5195, 19.937137], [8.076454, 1.5195, 24.76052], [3.961669, 0.0, 15.146219], [7.152946, 0.0, 19.999548], [10.55422, 0.0, 24.747387], [11.034378, 1.5195, 15.188064], [14.533809, 1.5195, 19.954715], [17.968497, 1.5195, 24.744469], [5.652141, 0.0, 17.346171], [9.043276, 0.0, 22.071163], [12.252618, 0.0, 26.940688], [12.922405, 1.5195, 17.379614], [16.364759, 1.5195, 22.18311], [19.876886, 1.5195, 26.959149], [15.338869, 0.0, 17.778522], [18.765456, 0.0, 22.564624], [7.583768, 0.0, 27.276538], [8.122167, 1.5195, 17.347259], [11.548835, 1.5195, 22.170956], [14.836282, 1.5195, 26.98465], [10.646824, 0.0, 17.523039], [14.083962, 0.0, 22.298601], [17.433413, 0.0, 27.040864], [17.65222, 1.5195, 17.592778], [6.30771, 1.5195, 22.451571], [9.914975, 1.5195, 27.268594], [15.364477, 0.0, 13.875412], [3.997575, 0.0, 18.67635], [7.451816, 0.0, 23.475915], [8.039979, 1.5195, 13.932466], [11.586435, 1.5195, 18.611392], [15.003579, 1.5195, 23.411871], [8.768799, 0.0, 18.606132], [12.223213, 0.0, 23.402487], [15.580119, 0.0, 28.190154], [15.936967, 1.5195, 18.726112], [19.360288, 1.5195, 23.532606], [2.326908, 1.5195, -0.035469], [10.297592, 0.0, 15.739434], [13.784212, 0.0, 20.489203], [17.199289, 0.0, 25.233384], [17.793139, 1.5195, 15.727271], [6.308398, 1.5195, 20.613715], [9.766215, 1.5195, 25.425492], [13.767888, 0.0, 16.838825], [17.190304, 0.0, 21.602967], [5.968663, 0.0, 26.365799], [6.44181, 1.5195, 16.682742], [9.896708, 1.5195, 21.477789], [13.147936, 1.5195, 26.359499]]}}, "run_times": ["r²SCAN relaxation of a strained layer in the DFT code, 2 runs (20 atoms): 30 to 34 s each on 16 vCPUs (AMD EPYC, Intel Xeon).", "r²SCAN bands and permittivity of a strained layer in the DFT code, 2 runs (20 atoms): 51 to 53 s each on 16 vCPUs (AMD EPYC).", "r²SCAN, HSE06, dielectric-dependent hybrid and spin–orbit levels of a strained layer in the DFT code, 2 runs (20 atoms): 83 to 96 s each on 16 vCPUs (AMD EPYC).", "r²SCAN relaxation of the superlattice (120 atoms): 62 s on 16 vCPUs (AMD EPYC)."]}